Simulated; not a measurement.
{"formula": "CaCu2GaAl", "space_group": "Imm2", "property": "optical response and colour of a metal", "method": {"name": "r²SCAN", "program": "dft", "known_error": "In our tests on 21 metals, its reflectance near 633 nm missed the measured one by 4 percentage points in the median, but by 19 to 28 in copper, TiN and AuAl₂, and in an earlier test by 38 in VN."}, "notes": ["The spectrum is that of independent particles, without local fields or spin–orbit coupling. The free electrons' damping isn't calculated, but taken as 0.1 eV. The transitions between bands are smeared by 0.1 eV, and their lifetimes, which would smooth peaks and dips, are left out.", "A reflectance is a flat surface's at normal incidence, and the colour is that of its mirror reflection in daylight. They and ε are means over polarisations. The film is free-standing and has that mean ε, and the sunlight is AM1.5G. The sphere is far smaller than the wavelength, and a value for a range is a mean over photon energy. The dip is the lowest clear local minimum from 390 to 750 nm, and its place is only rough.", "r²SCAN puts the filled d bands of Cu too high, so any transitions from them begin too low, in a true metal by some tenths of an eV.", "The lowest plasmon is taken as the first energy at which ε₁ rises through zero with an ε₂ under 2, or under 5 if that zero is sharp. The strongest peak of energy loss can lie far higher. Over 8 eV ε₁ often grazes zero, so the plasmon can be many eV wide, and another zero could have counted. Its energy hasn't been tested against measurement."], "values": {"unscreened_plasma_energy_of_free_electrons_eV": 6.68, "least_unscreened_plasma_energy_over_polarisations_eV": 6.02, "polarisation_of_plasmon_and_onset": "along a", "lowest_plasmon_eV": 13.2, "interband_onset_eV": null, "reflectance_percent": {"450 nm": 43, "550 nm": 67, "633 nm": 70, "650 nm": 72}, "permittivity_at_633_nm": {"ε1": -12, "ε2": 9.6}, "dip_in_reflectance": {"wavelength_nm": 450, "reflectance_percent": 43}, "interband_ε2": {"0.5 eV": 45, "0.75 eV": 29, "1 eV": 16, "1.25 eV": 15, "1.5 eV": 22, "2 eV": 8.8, "3 eV": 8.9, "5 eV": 5.7}, "plasmonic_quality_−ε1/ε2_at_633_nm": 1.2, "colour_CIELAB": {"L*": 85, "a*": -5, "b*": 17, "C*": 18}, "sunlight_absorbed_by_an_opaque_piece_percent": 29, "daylight_through_a_10_nm_film_percent": 39, "width_of_hyperbolic_range_eV": 0.0, "absorption_of_a_small_sphere_in_water_um2_per_um3": {"400 to 700 nm": 26, "700 to 1350 nm": 4.2}, "mean_interband_ε2_from_800_to_2500_nm": 23}, "structure": {"cell": {"a": 3.845, "b": 4.12, "c": 11.037}, "sites": [["Ca", "2a", 0, 0, 0], ["Cu", "2a", 0, 0, 0.3946], ["Cu", "2b", 0, 0.5, 0.26], ["Ga", "2a", 0, 0, 0.6158], ["Al", "2b", 0, 0.5, 0.7583]], "relaxed_in": "r²SCAN", "starting_structure": "a calculated one from the Alexandria database"}, "ground_state": {"method": "r²SCAN", "program": "dft", "energy_above_hull_meV_per_atom": 98, "magnetic_order": "none"}, "notes_on_the_results": {"notes": ["The free electrons' plasma energy is 6.68 eV (7.4 along a, 6.0 along b and 6.6 along c). The plasmon is given for light polarised along a, where the crystal conducts best. With the transitions between bands, the lowest plasmon lies at 13.20 eV, where that polarisation's ε₁ rises through zero and ε₂, with the free electrons' part, is 0.56.", "Up to 8 eV, the mean ε₂ of the transitions between bands has local peaks of 22 at 1.5 eV and 9.4 at 2.9 eV. For light polarised along a, the ε₂ of the transitions between bands is already over 1 at 0.3 eV, the lowest energy that is looked at, so no onset is given. A clear window, in which it stays under 1 just above the plasmon, is looked for only where the plasmon lies under 5 eV.", "At 633 nm, by axis, ε is −19 + 8.3i along a, −3.8 + 10i along b and −13 + 10i along c. Depending on the polarisation, it reflects 84% along a, 52% along b and 74% along c, a contrast of 32 points.", "Between 0.5 and 5 eV, a small sphere of it in water absorbs with its most prominent peak at 2.62 eV, where its cross-section for each volume is 45 μm² per μm³ and ε is −5.3 + 4.3i for the polarisation that absorbs most. By 5 eV that cross-section has risen further, to 94. The sphere's plasmon needs ε₁ near −3.5 and a small ε₂.", "From 3.25 eV to 3.52 eV, ε₁ is negative for one polarisation and positive for another, and that is the widest of several such stretches. But to count as hyperbolic it has to be larger in size than ε₂ in both, and no such range is 0.05 eV wide. Within that stretch it comes nearest at 3.40 eV, where ε is −2.9 + 6.8i along a, −2.8 + 8.9i along b and 0.44 + 9.5i along c."]}, "run_times": {"this_property": ["r²SCAN single point with independent-particle optics (5 atoms, 720 k-points, 180-point k-mesh for the optics, 66 bands, k·p interpolation between the k-points): 62 s on 4 vCPUs (Intel Xeon)."]}}